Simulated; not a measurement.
{"formula": "CuAl6(PO4)4(OH)8·4H2O", "space_group": "P-1", "property": "Bader charges", "method": {"name": "r²SCAN+U (U = 3 eV on Cu), with Bader's analysis of the density", "program": "our DFT code", "known_error": "In our tests on over 100 crystals, our DFT code's and VASP's mean charges of an element differed by 0.01 e in the median, and by about 0.3 e at most, in perchlorates, where our DFT code's match a calculation with all the electrons."}, "notes": ["Sites are numbered by element in the order of the structure's list, and are given only where an element's atoms differ by 0.05 e or more.", "A Bader charge is not an oxidation state: in a salt it's usually smaller, and in an alloy it also counts how the atoms share the space.", "Our own script averages the atoms' charges, and gives any maximum of the density on a bond between two like atoms of a non-metal or metalloid to those atoms.", "The remaining notes are on the crystal's structure and ground state.", "In our tests on ten oxides and oxychlorides of divalent Cu, the gap in r²SCAN with a U missed measured ones by 0.4 eV on average, and was from 1.0 too narrow to 0.4 too wide.", "r²SCAN+U can choose the wrong magnetic order, or give one to a crystal that really has none."], "caution": "The crystal's structure or ground state is in some doubt; see the notes after the results.", "values": {"mean_charges_e": {"Cu": 1.26, "Al": 2.61, "H": 0.64, "P": 3.91, "O": -1.53}, "charges_of_unlike_sites_e": {"H1": 0.6, "H2": 0.66, "H3": 0.65, "H4": 0.63, "H5": 0.65, "H6": 0.65, "H7": 0.64, "H8": 0.61, "O1": -1.39, "O2": -1.31, "O3": -1.62, "O4": -1.62, "O5": -1.63, "O6": -1.62, "O7": -1.5, "O8": -1.41, "O9": -1.62, "O10": -1.63, "O11": -1.63, "O12": -1.34, "O13": -1.61, "O14": -1.46}, "mean_basin_volumes_Å3": {"Cu": 9.7, "Al": 3.2, "H": 1.6, "P": 2.7, "O": 14.0}}, "structure": {"cell": {"a": 7.403, "b": 7.625, "c": 9.886, "alpha": 68.37, "beta": 69.69, "gamma": 65.15}, "sites": [["Cu", "1a", 0, 0, 0], ["Al", "2i", 0.2446, 0.5019, 0.2429], ["Al", "2i", 0.2446, 0.8155, 0.7262], ["Al", "2i", 0.2866, 0.1751, 0.7514], ["H", "2i", 0.0131, 0.6567, 0.0838], ["H", "2i", 0.1464, 0.1509, 0.1772], ["H", "2i", 0.1296, 0.9337, 0.2595], ["H", "2i", 0.175, 0.1641, 0.5437], ["H", "2i", 0.3501, 0.8833, 0.4073], ["H", "2i", 0.3462, 0.8152, 0.9503], ["H", "2i", 0.4052, 0.0839, 0.3317], ["H", "2i", 0.4296, 0.3011, 0.4291], ["P", "2i", 0.1595, 0.6131, 0.5406], ["P", "2i", 0.3499, 0.3854, 0.9434], ["O", "2i", 0.0119, 0.7201, 0.1534], ["O", "2i", 0.0623, 0.0677, 0.2012], ["O", "2i", 0.0659, 0.3648, 0.387], ["O", "2i", 0.1981, 0.6565, 0.3704], ["O", "2i", 0.2148, 0.5898, 0.8665], ["O", "2i", 0.2132, 0.7721, 0.5655], ["O", "2i", 0.2349, 0.0752, 0.6278], ["O", "2i", 0.2651, 0.9143, 0.8767], ["O", "2i", 0.2716, 0.3557, 0.1136], ["O", "2i", 0.2993, 0.4031, 0.6044], ["O", "2i", 0.3293, 0.2204, 0.9043], ["O", "2i", 0.4248, 0.9565, 0.3156], ["O", "2i", 0.4237, 0.6321, 0.0984], ["O", "2i", 0.4646, 0.2921, 0.3269]], "relaxed_in": "r²SCAN+U (U = 3 eV on Cu)", "starting_structure": "a calculated one from the Materials Project"}, "ground_state": {"method": "r²SCAN+U", "program": "our DFT code", "energy_above_hull_meV_per_atom": 0, "magnetic_order": "ferromagnetic", "kind_of_order_is_decided_in_this_method": false}, "notes_on_the_results": {"notes": ["The remaining notes are on the crystal's structure and ground state.", "Learned potentials relaxed some other structures of this formula and put them higher, and DFT didn't calculate them, so one may still be lower.", "The magnetic order is undecided, since the lowest states are too close to rank with confidence. The spins lie 7.4 Å or more apart and hardly couple, so they would be paramagnetic at all but the lowest temperatures."]}, "run_times": {"this_property": ["Our DFT code, r²SCAN+U single point with Bader charges (55 atoms, 96 k-points, spin-polarised): 2.2 min on 16 vCPUs (AMD EPYC)."]}}